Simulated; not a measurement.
{"formula": "Ta3NbIn2C2", "space_group": "P3m1", "property": "optical response and colour of a metal", "method": {"name": "r²SCAN", "program": "dft", "known_error": "In our tests on 21 metals, its reflectance near 633 nm missed the measured one by 4 percentage points in the median, but by 19 to 28 in copper, TiN and AuAl₂, and in an earlier test by 38 in VN."}, "notes": ["The spectrum is that of independent particles, without local fields or spin–orbit coupling. The free electrons' damping isn't calculated, but taken as 0.1 eV. The transitions between bands are smeared by 0.1 eV, and their lifetimes, which would smooth peaks and dips, are left out.", "A reflectance is a flat surface's at normal incidence, and the colour is that of its mirror reflection in daylight. They and ε are means over polarisations. The film is free-standing and has that mean ε, and the sunlight is AM1.5G. The sphere is far smaller than the wavelength, and a value for a range is a mean over photon energy. The dip is the lowest clear local minimum from 390 to 750 nm, and its place is only rough.", "The lowest plasmon is taken as the first energy at which ε₁ rises through zero with an ε₂ under 2, or under 5 if that zero is sharp. The strongest peak of energy loss can lie far higher. Over 8 eV ε₁ often grazes zero, so the plasmon can be many eV wide, and another zero could have counted. Its energy hasn't been tested against measurement."], "values": {"unscreened_plasma_energy_of_free_electrons_eV": 4.42, "least_unscreened_plasma_energy_over_polarisations_eV": 3.04, "polarisation_of_plasmon_and_onset": "across c", "lowest_plasmon_eV": 18.33, "interband_onset_eV": null, "reflectance_percent": {"450 nm": 48, "550 nm": 46, "633 nm": 45, "650 nm": 45}, "permittivity_at_633_nm": {"ε1": 8.5, "ε2": 15}, "dip_in_reflectance": {"wavelength_nm": 620, "reflectance_percent": 45}, "interband_ε2": {"0.5 eV": 22, "0.75 eV": 24, "1 eV": 34, "1.25 eV": 28, "1.5 eV": 16, "2 eV": 15, "3 eV": 20, "5 eV": 11}, "colour_CIELAB": {"L*": 73, "a*": 1, "b*": -2, "C*": 2}, "sunlight_absorbed_by_an_opaque_piece_percent": 47, "daylight_through_a_10_nm_film_percent": 26, "width_of_hyperbolic_range_eV": 0.0, "absorption_of_a_small_sphere_in_water_um2_per_um3": {"400 to 700 nm": 11, "700 to 1350 nm": 6.1}, "mean_interband_ε2_from_800_to_2500_nm": 26}, "structure": {"cell": {"a": 3.156, "c": 14.457}, "sites": [["Ta", "1a", 0, 0, 0], ["Ta", "1a", 0, 0, 0.3327], ["Ta", "1b", "1/3", "2/3", 0.499], ["Nb", "1b", "1/3", "2/3", 0.8333], ["In", "1a", 0, 0, 0.6663], ["In", "1b", "1/3", "2/3", 0.1663], ["C", "1c", "2/3", "1/3", 0.4159], ["C", "1c", "2/3", "1/3", 0.918]], "relaxed_in": "r²SCAN", "starting_structure": "a calculated one from the Open Quantum Materials Database"}, "ground_state": {"method": "r²SCAN", "program": "dft", "energy_above_hull_meV_per_atom": 43, "magnetic_order": "none"}, "notes_on_the_results": {"notes": ["The free electrons' plasma energy is 4.42 eV (5.0 across c and 3.0 along c). The plasmon is given for light polarised across c, where the crystal conducts best. That polarisation's ε₁ first rises through zero at 0.94 eV, but with an ε₂ of 34 that is too damped to count as a plasmon. The lowest zero that is sharp, or has little loss, is the plasmon at 18.33 eV.", "Up to 8 eV, the mean ε₂ of the transitions between bands has local peaks of 34 at 1.0 eV and 20 at 3.0 eV. For light polarised across c, the ε₂ of the transitions between bands is already over 1 at 0.3 eV, the lowest energy that is looked at, so no onset is given. A clear window, in which it stays under 1 just above the plasmon, is looked for only where the plasmon lies under 5 eV.", "At 633 nm, depending on the polarisation, it reflects 44% across c and 47% along c, a contrast of 3 points.", "The absorption of a small sphere of it in water has no strong, clear peak between 0.5 and 5 eV, but rises to 38 μm² per μm³ by 5 eV. The sphere's plasmon needs ε₁ near −3.5 and a small ε₂.", "From 1.03 eV to 1.65 eV, ε₁ is negative for one polarisation and positive for another, and that is the widest of several such stretches. But to count as hyperbolic it has to be larger in size than ε₂ in both, and no such range is 0.05 eV wide. Within that stretch it comes nearest at 1.44 eV, where ε is −6.8 + 19i across c and 5.2 + 15i along c."]}, "run_times": {"this_property": ["r²SCAN single point with independent-particle optics (8 atoms, 576 k-points, 103 bands, k·p interpolation between the k-points): 65 s on 4 vCPUs (AMD EPYC)."]}}